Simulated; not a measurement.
{"formula": "Ba2AgO2F", "space_group": "R-3m", "property": "relaxed structure and formation energy", "method": {"name": "r²SCAN", "program": "dft", "known_error": "On oxides and halides in our tests, it missed measured formation enthalpies by 0.07 eV per atom and volumes by 1% on average. Its competing phases and elements may have used any of our builds. Put on one zero, their energies agreed within 0.13 meV per atom in nine of ten, but about one magnetic run in fifty ended in another state."}, "notes": ["A learned potential took the relaxation's first steps, and DFT finished it. No distortion of lower symmetry was looked for, except any that an order of spins or orbitals brings, so the crystal may be unstable against one.", "The hull is built from a list of measured and predicted phases of these elements, in the same method. Most of those were relaxed by a learned potential and then loosely by DFT, which in a few left the potential's cell as it was.", "In our tests the cohesive energies of 22 transition metals missed by 0.4 eV per atom on average, and a compound carries its elements' errors in proportion.", "The formation energy is relative to fcc Ag, bcc Ba, O₂ molecules and F₂ molecules.", "Our list of phases has no other structure of this formula, so none was compared.", "r²SCAN puts Cu's and Ag's filled d levels too high, so such a compound's gap is typically 0.8 to 1.5 eV too narrow, and can close."], "structure": {"cell": {"a": 4.186, "c": 26.774}, "sites": [["Ag", "3a", 0, 0, 0], ["Ba", "6c", 0, 0, 0.2297], ["O", "6c", 0, 0, 0.0757], ["F", "3b", 0, 0, 0.5]], "relaxed_in": "r²SCAN", "before_relaxation": {"source": "a calculated one from the Alexandria database", "space_group": "R-3m", "cell": {"a": 4.228, "c": 27.728}, "sites": [["Ag", "3a", 0, 0, 0], ["Ba", "6c", 0, 0, 0.2312], ["O", "6c", 0, 0, 0.0742], ["F", "3b", 0, 0, 0.5]]}}, "values": {"formation_energy_eV_per_atom": -2.478, "energy_above_hull_meV_per_atom": 50, "cohesive_energy_eV_per_atom": 4.73, "band_gap_eV": 3.06, "gap_is_direct": false, "least_direct_gap_eV": 3.14, "density_g_per_cm3": 5.32, "volume_Å3_per_atom": 22.57, "magnetic_order": "none", "dimensions_of_bonding": 3, "is_polar": false, "nearest_neighbours_Å": {"Ag–O": 2.03, "Ba–O": 2.53, "Ba–F": 2.95}, "neighbours": {"Ag": "2 O at 2.03 Å (180° apart)", "Ba": "3 O at 2.53 Å and 3 F at 2.95 Å [BaO₃F₃ octahedron, uneven bonds, angles 77 to 112°]", "O": "1 Ag at 2.03 Å and 3 Ba at 2.53 Å", "F": "6 Ba at 2.95 Å"}, "shortest_distances_of_other_pairs_Å": {"Ag–Ba": 3.68}, "lowest_mixture_of_other_formulas": [{"formula": "Ba2AgO3", "space_group": "Immm", "share_of_atoms": 0.5, "formation_energy_eV_per_atom": -2.044, "structure_is_by_analogy": true}, {"formula": "BaF2", "space_group": "Fm-3m", "share_of_atoms": 0.25, "formation_energy_eV_per_atom": -4.183, "structure_is_from": "the Materials Project"}, {"formula": "BaO", "space_group": "Fm-3m", "share_of_atoms": 0.167, "formation_energy_eV_per_atom": -2.759, "structure_is_from": "the Materials Project"}, {"formula": "Ag", "share_of_atoms": 0.083}], "energy_above_that_mixture_meV_per_atom": 50}, "notes_on_the_results": {"notes": ["Through its 3 O and 3 F, Ba shares edges with 9 Ba, and corners with 3 Ba (Ba–F–Ba 180°). That count leaves out Ag.", "No moments survive from a start with parallel spins.", "The band gap is indirect, from a point near k = (0.28, 0.28, 1.5) to Γ. The least direct gap lies at a point near k = (0, 0.46, 0.48). Here k is in the reciprocal axes of the conventional cell."]}, "run_times": {"relaxation_and_ground_state": ["The learned potential PET-MAD, first guess at the structure, which DFT may not use (6 atoms): 14 s on 4 vCPUs (AMD EPYC).", "r²SCAN single point, 2 runs (6 atoms): 6 s (100 k-points, spin-polarised) and 10 s (338 k-points) on 4 vCPUs (AMD EPYC).", "r²SCAN relaxation (6 atoms, 100 k-points, 5 steps): 13 s on 4 vCPUs (AMD EPYC).", "r²SCAN single point with band energies, 4 runs (6 atoms, 100 k-points): from 7 s (bands at 23 k-points) to 9 s (bands at 51 k-points) on 4 vCPUs (AMD EPYC), summing to 31 s.", "Together these used 4.9 vCPU-minutes."]}}